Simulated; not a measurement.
{"formula": "La2ZnSnS5", "space_group": "Cmc2_1", "property": "refractive index and optical absorption", "method": {"name": "r²SCAN by independent particles, moved to HSE06's gap, without excitons, local fields, phonons or spin–orbit coupling", "program": "dft", "known_error": "In our tests on 54 crystals with direct gaps over 1.2 eV, it missed the refractive index measured below the gap by 3% on average, while Abbe numbers were about a quarter too high, and absorption near the edge was often only half the measured."}, "notes": ["r²SCAN misplaces the f levels of La, so the transitions from or to them are unreliable.", "The onsets share the error of HSE06's gap. In our tests on 150 semiconductors to which it gave 1 to 4 eV, HSE06 missed the measured gap by 0.3 eV on average, and was up to about 1 eV too narrow in ionic ones.", "Coordinates of k are in the reciprocal axes of the conventional cell."], "caution": "Some of these results are doubtful; see the notes after them.", "values": {"refractive_index_at_long_wavelengths": 2.9, "electronic_permittivity": 8.41, "refractive_index_at_589_nm": 3.3, "refractive_index_at_589_nm_by_polarisation": {"along a": 3.28, "along b": 3.37, "along c": 3.24}, "birefringence_at_long_wavelengths": 0.024, "birefringence_at_589_nm": 0.127, "abbe_number": null, "onset_of_direct_absorption_at_1_per_μm_eV": 1.69, "onset_above_band_gap_eV": 0.6, "onset_of_direct_absorption_at_10_per_μm_eV": 2.54, "direct_absorption_at_589_nm_per_μm": 2.0, "efficiency_of_an_ideal_solar_cell_0.5_μm_thick_by_direct_absorption_percent": 18.2}, "structure": {"cell": {"a": 4.027, "b": 17.58, "c": 11.782}, "sites": [["La", "4a", 0, 0.1093, 0], ["La", "4a", 0, 0.1255, 0.38], ["Zn", "4a", 0, 0.4478, 0.2332], ["Sn", "4a", 0, 0.2056, 0.6729], ["S", "4a", 0, 0.0409, 0.6325], ["S", "4a", 0, 0.2869, 0.004], ["S", "4a", 0, 0.3255, 0.3396], ["S", "4a", 0, 0.3623, 0.6848], ["S", "4a", 0, 0.4937, 0.9102]], "relaxed_in": "r²SCAN", "starting_structure": "a calculated one from the Alexandria database"}, "ground_state": {"method": "r²SCAN", "program": "dft", "energy_above_hull_meV_per_atom": 83, "magnetic_order": "none"}, "notes_on_the_results": {"notes": ["Every transition is moved up by 0.31 eV, which makes the least direct gap 1.37 eV, as in HSE06. The band gap in HSE06 is 1.10 eV, and without phonons nothing is absorbed between the two.", "The transition across r²SCAN's least direct gap, at the zone-boundary point k = (0, 1, 0), is forbidden or nearly so: its Kane energy 2|p|²/m is under 0.01 eV. The first transition at that point whose mean Kane energy is 1 eV or more lies 1.59 eV higher.", "Direct absorption that is under 1 per μm, but can still matter in a thick piece, begins at the least direct gap of 1.37 eV.", "Some polarisation reaches 1 per μm at 1.45 eV, and at 1.93 eV all of them do, a spread of 0.48 eV. By axis, it is first reached at 1.93 eV along a, 1.66 eV along b and 1.45 eV along c.", "Up to 8 eV, the mean ε₂, smoothed by 0.1 eV, has a peak of 12 at 4.9 eV.", "Light of 589 nm lies above the direct gap, so the index there is the real part of a complex one, which we haven't tested and which can change fast with the wavelength. The mean index rises by 0.2980 from 656 to 486 nm, for an Abbe number of 7.7, which doesn't count, since the crystal absorbs at or near those wavelengths.", "Sunlight (AM1.5G) offers 44.3 mA/cm² above the band gap of 1.10 eV, of which a film 500 nm thick on a mirror, with no reflection at its front, absorbs 25.0 by direct transitions. With only the radiative loss of a perfect absorber with that gap, a film's efficiency would be 18.2%.", "The remaining notes are on the crystal's structure and ground state.", "At its size, the gap in r²SCAN is typically 20 to 40% too narrow, by our tests, and can be under half the real one."]}, "run_times": {"this_property": ["HSE06 single point with band energies (18 atoms, 60 k-points, bands at 4 k-points): 39 s on 32 vCPUs (AMD EPYC).", "r²SCAN single point with independent-particle optics (18 atoms, 80 k-points, 204 bands, k·p interpolation between the k-points): 3.2 min on 4 vCPUs (AMD EPYC).", "r²SCAN single point with independent-particle optics (18 atoms, 80 k-points, 1 k-point for the optics, 75 empty bands): 80 s on 4 vCPUs (AMD EPYC).", "Together these used 39 vCPU-minutes."]}}